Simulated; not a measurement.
{"material": "amorphous Al₂O₃", "defect": "Ta in place of Al", "method": "These results are calculated by density functional theory, in the hybrid HSE06 unless a key names another functional. The film is modelled by 6 periodic cells, with no surface, which were chosen from 8 for a low energy and a wide gap. First the learned potential PET-MAD-S 1.6 quenched them from the melt at about 60 K/ps, with springs to keep hot anions from pairing. r²SCAN then aged each by keeping whichever of over 100 local disturbances lowered it, and r²SCAN+rVV10 relaxed it to zero stress. Plain r²SCAN then relaxed its atoms once more. Each site is a random Al atom of a cell. The film only relaxes about the defect, and isn't melted or annealed with it, so an impurity that was there during growth may be bonded otherwise. Our plane-wave PAW DFT code relaxed each charge at fixed volume and spin, first in r²SCAN (500 eV) from distorted starts and from the neighbouring charges' structures, and then in HSE06 (450 eV) from the best of those, at the k-point (¼, ¼, ¼), with Γ too for the band edges. Spin–orbit coupling and zero-point motion are left out. Charged cells have Kumagai and Oba's correction, and vertical levels that of Gake et al., both in our own code, with the film's dielectric constants from perturbation theory in r²SCAN, at Γ in one to three of its cells.", "known_error": "In our tests, mostly on vacancies, H and main-group guests in oxides and nitrides, a site's thermodynamic level in HSE06 moved by 0.05 eV in VASP at the same structures (root mean square), by 0.2 in a cell four times as large, and by 0.2 with 60% more starts, which moved a mean of six sites by 0.1. Most hardly moved, and a few by 1 eV or more. Those starts moved HSE06's vertical levels by 0.4 eV, and formation energies in both HSE06 and r²SCAN by 0.2, apart from two sites in Si₃N₄. Where we compared them, HSE06's gaps of such cells lay from about 1.5 eV under measured ones (SiO₂ and AlN) to about 1 over (Nb₂O₅), so whether a level near an edge is in a real film's gap isn't settled.", "check_against_measurements": "In HSE06, eleven vertical levels in amorphous oxides were 0.9 eV from measured absorption, photoemission and detrapping energies (root mean square), which misses our bar of 0.6, though an absorption also has the attraction that these leave out. The error in a change was 1.2 eV, against 2.1 for predicting none. HSE06's thermodynamic levels in two silicate glasses failed against redox potentials in melts: under 80% of pairs were in order, and changes were worse than predicting none. A melt compensates each charge and these cells don't, and the errors follow the defect's charge, by about 1 eV for each unit.", "definitions": "A level is the Fermi level at which two relaxed charges are equal in energy, whatever barrier lies between them. A vertical level keeps the atoms of its first charge, and has no attraction between electron and hole. Each method's edges are its own highest filled and lowest empty levels of the same cell with nothing added. They can be tail states, and they and the film's own traps can lie on the miscoordinated atoms that a fast quench leaves. U is the level at which a charge gains an electron less that at which it loses one. It is given only at sites where every carrier is on or beside the defect, and the spin on the Ta changes in both steps with no bond between anions made or broken, so its mean needn't be the difference of the mean levels. A carrier counts as spread if under about half of it lies in a sphere of 15 atoms' volume. So small a cell can't hold a shallow, hydrogen-like state. A state with no unpaired electron is spin-restricted. Each method has its own state of each charge, which is the lowest that it found, except that one with a spread carrier has to be 0.7 eV lower to count, and one with a carrier trapped elsewhere 0.5 eV. Charges that weren't tried can be lower, as the film itself can trap further carriers. A bond is any contact within 0.45 Å of the covalent radii's sum that no third atom bridges at over 80°. Formation energies have the Fermi level at the method's own valence edge, and exchange atoms with bcc Ta and fcc Al. They leave out what the glass itself gained, where undoing the defect shows a gain. If the Ta held all the change, its formal valence would be the charge plus 3. An atom's spin or share is that in its Voronoi cell.", "charges_tried": ["+2", "+1", "0", "−1"], "site": "5 of 6", "place_angstrom": [2.83, 6.94, 2.74], "bonds_of_the_Al_that_was_there_in_r2scan": "O at 1.72, O at 1.73, O at 1.74, O at 1.75 Å", "the_host_cells_atoms_by_number_of_bonds_in_r2scan": {"Al": {"4": 24, "5": 18, "6": 2}, "O": {"2": 4, "3": 58, "4": 4}}, "structure_before_relaxing_made_from_the_r2scan_host": {"lattice_angstrom": [[10.76, 0.053, -0.124], [0.053, 10.451, 0.085], [-0.123, 0.085, 10.452]], "positions_angstrom": {"Al1": [5.57, 2.21, 2.63], "Al2": [6.56, 7.58, 10.44], "Al3": [8.26, 2.24, 7.97], "Al4": [1.29, 0.27, 4.81], "Al5": [3.82, 8.8, 1.04], "Al6": [1.55, 2.89, 6.32], "Al7": [9.18, 9.46, 0.87], "Al8": [4.74, 8.93, 8.48], "Al9": [1.46, 7.59, 5.53], "Al10": [5.71, 5.03, 8.74], "Al11": [4.79, 2.95, 6.31], "Al12": [0.52, 2.79, 3.82], "Al13": [7.01, 4.79, 1.19], "Al14": [9.42, 7.19, 7.05], "Al15": [5.37, 8.27, 4.06], "Al16": [2.75, 3.85, 2.06], "Al17": [10.48, 10.25, 8.64], "Al18": [10.44, 5.08, 5.86], "Al19": [4.54, 10.47, 5.92], "Al20": [7.46, 10.22, 8.78], "Al21": [10.41, 4.63, 1.31], "Al22": [8.62, 9.51, 6.16], "Al23": [3.4, 6.16, 10.21], "Al24": [3.14, 4.82, 4.74], "Al25": [3.12, 3.59, 9.37], "Al26": [5.78, 2.25, 10.0], "Al27": [2.93, 1.21, 8.31], "Al28": [8.92, 5.18, 9.27], "Al29": [6.13, 7.31, 6.44], "Al30": [8.54, 0.95, 3.16], "Al31": [6.01, 5.14, 3.85], "Al32": [3.06, 6.56, 7.48], "Al33": [6.32, 10.14, 1.97], "Al34": [1.05, 0.19, 1.58], "Al35": [1.97, 8.87, 8.66], "Al36": [7.49, 4.44, 6.65], "Al37": [0.41, 7.01, 9.93], "Al38": [7.26, 1.35, 5.45], "Al39": [3.32, 0.72, 3.01], "Al40": [8.61, 3.69, 3.66], "Al41": [7.81, 7.52, 2.64], "Al42": [0.09, 2.44, 9.64], "Al43": [0.0, 8.19, 3.4], "O44": [5.49, 1.46, 5.67], "O45": [1.37, 1.04, 3.14], "O46": [6.76, 8.82, 3.2], "O47": [6.01, 1.39, 1.1], "O48": [0.59, 1.65, 5.54], "O49": [2.71, 6.13, 5.79], "O50": [1.42, 7.17, 3.69], "O51": [3.29, 5.27, 3.04], "O52": [8.05, 2.66, 6.27], "O53": [7.42, 4.56, 4.71], "O54": [8.45, 0.11, 4.7], "O55": [7.04, 1.45, 9.08], "O56": [8.14, 3.91, 8.41], "O57": [0.55, 8.76, 9.71], "O58": [2.18, 8.19, 7.05], "O59": [5.66, 6.67, 4.78], "O60": [8.12, 8.06, 0.96], "O61": [2.06, 6.72, 9.09], "O62": [5.58, 8.93, 0.88], "O63": [3.78, 5.03, 8.49], "O64": [10.69, 9.37, 1.88], "O65": [9.83, 6.63, 8.74], "O66": [9.94, 9.14, 7.24], "O67": [5.09, 0.41, 3.1], "O68": [5.96, 3.98, 10.24], "O69": [1.73, 2.61, 9.02], "O70": [7.2, 2.04, 3.66], "O71": [0.63, 9.15, 4.82], "O72": [3.06, 0.19, 4.79], "O73": [4.6, 7.49, 7.51], "O74": [3.69, 2.42, 2.53], "O75": [8.96, 9.92, 9.63], "O76": [0.31, 1.04, 0.32], "O77": [3.44, 9.02, 9.66], "O78": [9.87, 1.58, 8.32], "O79": [6.56, 5.89, 7.41], "O80": [1.49, 0.12, 8.21], "O81": [6.68, 6.2, 2.35], "O82": [2.82, 10.17, 1.64], "O83": [3.09, 4.43, 0.42], "O84": [3.17, 2.38, 6.88], "O85": [5.46, 9.03, 5.64], "O86": [3.96, 8.22, 3.06], "O87": [7.87, 7.94, 6.38], "O88": [8.11, 0.08, 1.75], "O89": [8.69, 4.37, 1.95], "O90": [10.12, 4.03, 10.1], "O91": [0.2, 6.18, 1.0], "O92": [7.58, 5.92, 10.23], "O93": [5.14, 6.53, 10.01], "O94": [4.21, 10.43, 7.67], "O95": [2.98, 7.2, 1.03], "O96": [8.94, 5.47, 6.64], "O97": [10.19, 4.22, 4.36], "O98": [4.72, 4.14, 5.0], "O99": [0.75, 4.2, 7.04], "O100": [7.59, 0.22, 7.0], "O101": [0.03, 6.78, 6.06], "O102": [9.26, 7.51, 3.5], "O103": [5.93, 3.94, 2.46], "O104": [5.82, 3.59, 7.51], "O105": [4.11, 2.1, 9.4], "O106": [0.99, 3.67, 2.22], "O107": [6.44, 8.82, 8.99], "O108": [2.01, 3.51, 4.68], "O109": [9.7, 2.19, 3.15], "Ta110": [2.83, 6.94, 2.74]}}, "gap_in_hse06_ev": 5.31, "gap_in_r2scan_ev": 4.22, "levels": [{"charges": "+2/+1", "above_valence_edge_in_hse06_ev": 3.12, "below_conduction_edge_in_hse06_ev": 2.19, "above_valence_edge_in_r2scan_ev": 2.29}, {"charges": "+1/0", "above_valence_edge_in_hse06_ev": 3.91, "below_conduction_edge_in_hse06_ev": 1.41, "above_valence_edge_in_r2scan_ev": 3.08}, {"charges": "0/−1", "above_valence_edge_in_hse06_ev": 4.8, "below_conduction_edge_in_hse06_ev": 0.51, "above_valence_edge_in_r2scan_ev": 3.88}], "vertical_levels": [{"from_charge": "+2", "to_charge": "+1", "above_valence_edge_in_hse06_ev": 4.58, "below_conduction_edge_in_hse06_ev": 0.73}, {"from_charge": "+1", "to_charge": "+2", "above_valence_edge_in_hse06_ev": 1.46, "below_conduction_edge_in_hse06_ev": 3.85}, {"from_charge": "+1", "to_charge": "0", "above_valence_edge_in_hse06_ev": 5.45, "below_conduction_edge_in_hse06_ev": -0.14, "notes_on_hse06": ["Here it lies within the conduction band."]}, {"from_charge": "0", "to_charge": "+1", "above_valence_edge_in_hse06_ev": 2.15, "below_conduction_edge_in_hse06_ev": 3.16}, {"from_charge": "0", "to_charge": "−1", "above_valence_edge_in_hse06_ev": 5.98, "below_conduction_edge_in_hse06_ev": -0.67, "notes_on_hse06": ["Here it lies within the conduction band."]}, {"from_charge": "−1", "to_charge": "0", "above_valence_edge_in_hse06_ev": 3.12, "below_conduction_edge_in_hse06_ev": 2.19}], "u_by_charge_in_hse06_ev": {"+1": 0.78, "0": 0.9}, "states_in_hse06": [{"charge": "+2", "unpaired_electrons": 0, "lowest_of_the_charges_tried_at_fermi_levels": "below 3.12 eV", "formation_energy_in_r2scan_ev": -0.45, "correction_included_in_hse06_ev": 1.33, "bonds_of_the_added_Ta": "O at 1.83, O at 1.87, O at 1.87, O at 1.87, O at 2.34 Å", "unpaired_electrons_tried_in_either_method": [0], "starts": {"HSE06": 1, "r²SCAN": 8}, "largest_force_ev_per_angstrom": 0.028, "relaxed_positions_of_atoms_that_moved_over_0.15_angstrom": {"Al5": [3.84, 8.97, 0.66], "Al8": [4.74, 8.97, 8.19], "Al10": [6.25, 4.89, 8.95], "Al11": [4.83, 3.01, 6.54], "Al14": [9.54, 7.34, 7.23], "Al16": [2.82, 3.69, 1.81], "Al17": [10.5, 10.36, 8.79], "Al18": [10.58, 5.17, 5.93], "Al19": [4.51, 10.57, 5.8], "Al21": [10.59, 4.67, 1.2], "Al23": [3.47, 6.06, 9.89], "Al25": [3.32, 3.52, 9.03], "Al28": [9.02, 5.19, 9.03], "Al29": [6.21, 7.17, 6.46], "Al32": [3.06, 6.58, 7.31], "Al36": [7.73, 4.5, 6.54], "Al37": [0.55, 7.12, 9.99], "Al40": [8.88, 3.96, 3.58], "Al43": [-0.23, 8.35, 3.48], "O46": [6.62, 8.76, 3.15], "O49": [2.64, 6.17, 5.58], "O50": [1.11, 7.18, 3.63], "O51": [3.25, 5.11, 2.96], "O52": [7.82, 2.71, 6.36], "O53": [7.69, 4.67, 4.7], "O56": [7.93, 3.9, 8.48], "O57": [0.62, 8.87, 9.82], "O61": [2.06, 6.95, 9.03], "O63": [3.41, 5.14, 8.28], "O65": [9.92, 6.75, 8.91], "O67": [4.98, 0.28, 3.13], "O68": [6.14, 3.86, 10.48], "O70": [7.05, 1.81, 3.73], "O76": [0.34, 0.99, 0.17], "O77": [3.47, 9.14, 9.41], "O79": [6.54, 5.61, 7.25], "O83": [3.23, 4.37, 0.24], "O86": [3.72, 7.89, 3.37], "O89": [8.9, 4.57, 1.89], "O90": [10.22, 4.15, 9.98], "O91": [0.77, 6.18, 1.12], "O92": [7.57, 5.88, 10.0], "O93": [5.2, 6.39, 9.87], "O94": [4.15, 10.48, 7.52], "O95": [3.22, 7.27, 0.83], "O96": [9.16, 5.42, 7.01], "O97": [10.4, 4.39, 4.37], "O98": [4.83, 4.2, 5.18], "O102": [9.1, 7.57, 3.53], "O103": [6.08, 3.86, 2.62], "O104": [5.28, 3.48, 8.18], "O105": [3.99, 1.87, 9.59], "O109": [9.63, 2.34, 3.21], "Ta110": [2.55, 6.79, 2.51]}}, {"charge": "+1", "unpaired_electrons": 1, "carriers": "on or beside the defect", "lowest_of_the_charges_tried_at_fermi_levels": "above 3.12 eV and below 3.91 eV", "formation_energy_in_r2scan_ev": 1.84, "correction_included_in_hse06_ev": 0.4, "bonds_of_the_added_Ta": "O at 1.84, O at 1.89, O at 1.91, O at 1.95 Å", "atoms_with_most_spin": [{"atom": "Ta110", "spin": 0.68}], "unpaired_electrons_tried_in_either_method": [1], "starts": {"HSE06": 2, "r²SCAN": 10}, "largest_force_ev_per_angstrom": 0.045, "relaxed_positions_of_atoms_that_moved_over_0.15_angstrom": {"Al5": [3.88, 8.95, 0.68], "Al8": [4.75, 8.96, 8.2], "Al10": [6.24, 4.89, 8.94], "Al11": [4.8, 3.04, 6.54], "Al14": [9.52, 7.31, 7.19], "Al15": [5.38, 8.37, 4.2], "Al16": [2.73, 3.75, 1.91], "Al19": [4.55, 10.62, 5.86], "Al23": [3.49, 6.08, 10.02], "Al25": [3.1, 3.57, 9.18], "Al28": [9.02, 5.18, 9.02], "Al29": [6.2, 7.18, 6.48], "Al36": [7.69, 4.48, 6.54], "Al43": [-0.14, 8.27, 3.46], "O44": [5.5, 1.61, 5.73], "O49": [2.67, 6.17, 5.64], "O50": [1.17, 7.11, 3.73], "O51": [3.2, 5.11, 2.98], "O53": [7.59, 4.66, 4.71], "O56": [7.94, 3.89, 8.47], "O61": [2.07, 6.9, 9.16], "O63": [3.46, 5.09, 8.36], "O65": [9.91, 6.73, 8.84], "O68": [6.08, 3.91, 10.47], "O77": [3.48, 9.08, 9.43], "O79": [6.53, 5.63, 7.26], "O85": [5.55, 9.19, 5.72], "O86": [3.76, 8.36, 3.52], "O91": [0.41, 6.14, 1.08], "O92": [7.58, 5.88, 10.0], "O93": [5.22, 6.41, 9.86], "O95": [3.42, 7.22, 0.97], "O96": [9.12, 5.41, 6.97], "O98": [4.78, 4.24, 5.2], "O102": [9.11, 7.64, 3.53], "O103": [5.96, 3.94, 2.62], "O104": [5.46, 3.41, 8.1], "O105": [3.93, 1.98, 9.56]}}, {"charge": "0", "unpaired_electrons": 0, "carriers": "on or beside the defect", "lowest_of_the_charges_tried_at_fermi_levels": "above 3.91 eV and below 4.80 eV", "formation_energy_in_r2scan_ev": 4.92, "bonds_of_the_added_Ta": "O at 1.84, O at 1.91, O at 1.92, O at 2.02 Å", "other_minima": [{"uncorrected_energy_over_this_in_hse06_ev": 0.28, "unpaired_electrons": 2}, {"uncorrected_energy_over_this_in_hse06_ev": 0.35, "unpaired_electrons": 2}], "unpaired_electrons_tried_in_either_method": [0, 2], "starts": {"HSE06": 3, "r²SCAN": 17}, "largest_force_ev_per_angstrom": 0.052, "relaxed_positions_of_atoms_that_moved_over_0.15_angstrom": {"Al5": [3.86, 8.98, 0.67], "Al8": [4.76, 8.98, 8.24], "Al9": [1.34, 7.49, 5.63], "Al14": [9.44, 7.25, 7.21], "Al17": [10.51, 10.34, 8.81], "Al18": [10.35, 5.01, 5.98], "Al28": [8.91, 5.16, 9.06], "Al34": [1.06, 0.09, 1.45], "Al43": [0.14, 8.09, 3.2], "O45": [1.39, 0.92, 3.02], "O49": [2.65, 6.0, 5.92], "O50": [1.23, 6.74, 3.99], "O51": [3.08, 5.22, 2.95], "O56": [7.97, 3.8, 8.53], "O64": [10.56, 9.47, 1.84], "O65": [9.84, 6.71, 8.88], "O71": [0.72, 9.03, 4.74], "O76": [0.37, 0.92, 0.11], "O77": [3.47, 9.05, 9.42], "O82": [2.9, 10.21, 1.47], "O85": [5.55, 9.13, 5.72], "O86": [3.74, 8.46, 3.57], "O91": [0.37, 6.14, 1.08], "O95": [3.33, 7.29, 1.01], "O96": [8.96, 5.38, 7.0], "O99": [0.64, 4.01, 7.07], "O101": [-0.07, 6.7, 6.22], "O102": [9.31, 7.58, 3.35], "Ta110": [2.66, 7.19, 2.8]}}, {"charge": "−1", "unpaired_electrons": 1, "carriers": "on or beside the defect", "lowest_of_the_charges_tried_at_fermi_levels": "above 4.80 eV", "formation_energy_in_r2scan_ev": 8.8, "correction_included_in_hse06_ev": 0.02, "bonds_of_the_added_Ta": "O at 1.92, O at 1.98, O at 1.99, O at 2.02 Å", "atoms_with_most_spin": [{"atom": "Ta110", "spin": 0.57}, {"atom": "Al9", "spin": 0.1, "from_the_added_atom_angstrom": 3.0, "bonds": "O at 1.74, O at 1.78, O at 1.83, O at 1.90, O at 2.00 Å"}], "other_minima": [{"uncorrected_energy_over_this_in_hse06_ev": 0.31, "unpaired_electrons": 3, "carriers": "some trapped elsewhere in the film"}], "unpaired_electrons_tried_in_either_method": [1, 3], "starts": {"HSE06": 2, "r²SCAN": 13}, "largest_force_ev_per_angstrom": 0.025, "relaxed_positions_of_atoms_that_moved_over_0.15_angstrom": {"Al4": [1.33, 0.16, 4.69], "Al9": [1.41, 7.44, 5.64], "Al18": [10.36, 5.0, 5.99], "Al28": [8.92, 5.16, 9.09], "Al43": [0.16, 8.03, 3.19], "O48": [0.6, 1.53, 5.44], "O49": [2.61, 5.89, 6.04], "O50": [1.17, 6.64, 4.02], "O51": [3.13, 5.21, 3.02], "O56": [8.0, 3.82, 8.51], "O61": [2.09, 6.68, 9.24], "O62": [5.65, 9.04, 0.78], "O71": [0.8, 8.99, 4.72], "O76": [0.31, 0.96, 0.16], "O82": [2.9, 10.34, 1.4], "O86": [3.97, 8.68, 2.97], "O95": [3.38, 7.2, 1.12], "O96": [8.93, 5.4, 6.95], "O99": [0.58, 3.95, 7.11], "O101": [-0.03, 6.69, 6.24], "Ta110": [2.68, 7.18, 2.98]}}]}